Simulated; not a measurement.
{"material": "amorphous Si₄₆Te₅₄", "family": "selector and phase-change alloys", "design": {"base": "Te", "second": "Si", "second_percent": 46, "third": null, "third_percent": 0, "fourth": null, "fourth_percent": 0}, "nominal_atomic_percent": {"Si": 46.0, "Te": 54.0}, "method": "One cell of this glass, which learned potentials quenched from the melt and DFT then relaxed. One cell's values scatter about the glass's. The melts were cooled under a load, which was chosen to bring six trial glasses near their measured densities. So fast a quench leaves more disorder than a real glass has, and the composition may really crystallise or unmix. VASP then calculated the cells in r²SCAN+rVV10 at one k-point, without spin. A learned potential proposes how the ions follow a strain or a field, and directions in which it slides are pinned. That can leave one cell's modulus a fifth too high. The moduli are Voigt's averages, an upper bound. Neighbours are counted within 0.4 Å of the sum of their covalent radii but not across four-membered rings, and their means are over the atoms. The mean bond length averages each kind of bond's median. The formation energy is from the elements' crystals and molecules, with no correction. The electrons' responses are plain r²SCAN's. The spectrum is of independent electrons on a finer mesh, with the empty bands raised by HSE06's shift. Tauc's line is fitted where α is 100,000 to 400,000 per cm. The index is at 1550 nm, from that spectrum alone. The index leaves out the defects' absorption, below the Tauc gap or under 0.25 eV in r²SCAN. A nearly gapless cell's index can be a fifth from the others'.", "check_against_measurements": {"summary": "Against measurements on chalcogenide films and glasses, this method's mean error, and its root-mean-square error in a change, were: density 3% low and 4% (32 cases, and 1 with no value); Young's modulus 14% low and 20% (32 cases); index 7% high and 11% (18 cases); dielectric constant κ 4% high and 24% (8 cases, and 2 with no value); Tauc gap 22% low and 29% (27 cases). Over amorphous materials of all sorts, they were 1% high and 2% for 50 bond lengths, and 1% high and 13% for 53 coordination numbers. Between like materials the Tauc gap did no better than predicting no change. There were too few cases to judge dielectric constant κ. No formation energy or thermal conductivity was compared.", "properties": {"density": {"bar": "met", "least_change_taken_as_resolved": "10%"}, "Young's modulus": {"bar": "missed, with an error in a change of 20%, against a bar of 13% and 44% for predicting no change", "least_change_taken_as_resolved": "22%"}, "refractive index": {"bar": "missed, with an error in a change of 11%, against a bar of 3.5% and 22% for predicting no change", "least_change_taken_as_resolved": "13%"}, "mean bond length": {"bar": "missed, with an error in a change of 2.7% among films, against a bar of 2% and 22% for predicting no change", "least_change_taken_as_resolved": "4%"}, "mean coordination number": {"bar": "missed, with an error in a change of 13% (15% among films), against a bar of 10% and 69% for predicting no change", "least_change_taken_as_resolved": "17%"}}, "failed": {"Tauc gap, between like materials": "an error in a change of 29%, against a bar of 9% and 24% for predicting no change"}}, "atoms_in_the_cell": {"Si": 46, "Te": 54}, "density_g_per_cm3": 4.008, "youngs_modulus_gpa": 21.282, "mean_coordination": 2.92, "mean_bond_length_angstrom": 2.494, "formation_energy_ev_per_atom": 0.04, "bulk_modulus_gpa": 14.285, "shear_modulus_gpa": 8.501, "failures": [], "structure_from_the_learned_potential": {"cubic_cell_side_angstrom": 15.01, "positions_angstrom": {"Si": [[0.519, 9.658, 12.56], [9.196, 5.879, 5.262], [2.012, 11.17, 13.579], [2.466, 0.494, 5.926], [5.649, 14.656, 11.111], [9.833, 3.384, 8.277], [11.605, 4.994, 8.263], [13.054, 4.168, 14.918], [9.429, 1.594, 4.568], [4.242, 10.572, 13.215], [6.962, 1.089, 12.414], [6.218, 7.591, 3.347], [1.175, 3.058, 5.52], [3.775, 1.178, 13.786], [13.804, 4.183, 7.996], [13.041, 10.957, 2.794], [1.999, 12.978, 12.066], [10.664, 12.833, 5.15], [9.219, 13.662, 10.604], [1.414, 9.81, 5.175], [10.626, 4.051, 1.895], [11.064, 1.386, 7.938], [4.925, 4.11, 11.606], [3.7, 9.967, 11.002], [7.956, 11.121, 2.799], [9.888, 14.342, 8.394], [9.754, 5.956, 2.958], [2.52, 11.796, 10.085], [10.995, 9.801, 2.581], [3.282, 3.56, 4.546], [0.054, 13.982, 12.872], [0.281, 0.817, 14.337], [9.356, 5.998, 10.848], [0.705, 11.008, 8.88], [2.275, 13.282, 6.661], [8.82, 14.331, 4.866], [13.594, 12.901, 14.408], [4.096, 6.56, 3.77], [3.953, 14.148, 12.651], [8.762, 3.723, 10.39], [14.222, 11.043, 0.711], [6.631, 2.769, 10.834], [9.145, 0.37, 12.222], [11.707, 13.271, 13.046], [5.992, 7.209, 10.274], [6.464, 7.278, 12.607]], "Te": [[4.496, 1.291, 4.603], [9.363, 10.478, 0.78], [4.073, 12.851, 8.386], [13.901, 9.76, 4.862], [5.419, 8.719, 14.424], [6.083, 1.509, 14.753], [13.082, 14.834, 11.524], [9.631, 10.483, 4.735], [10.6, 2.28, 11.423], [14.947, 13.011, 7.551], [7.691, 14.341, 7.09], [8.277, 3.553, 6.14], [11.747, 1.505, 5.447], [2.271, 1.17, 0.8], [11.789, 7.431, 2.665], [2.657, 11.926, 4.576], [7.405, 7.626, 5.564], [14.972, 5.477, 14.027], [2.841, 2.793, 12.07], [1.412, 8.935, 7.554], [0.443, 0.891, 4.441], [13.091, 3.594, 2.356], [14.222, 2.857, 13.014], [1.635, 11.686, 1.001], [2.054, 8.05, 3.425], [4.134, 5.598, 9.763], [5.993, 5.044, 13.668], [12.43, 13.334, 3.449], [5.478, 1.255, 9.16], [9.057, 2.108, 2.159], [3.491, 4.623, 2.244], [13.448, 0.016, 0.818], [7.319, 13.571, 2.957], [9.891, 14.41, 14.382], [11.852, 6.029, 10.561], [4.284, 5.372, 5.988], [11.299, 12.417, 7.569], [2.081, 2.253, 7.746], [8.95, 7.653, 12.719], [13.53, 1.701, 8.542], [5.396, 9.391, 9.252], [7.66, 6.419, 1.619], [0.311, 5.069, 9.667], [14.01, 10.586, 10.727], [2.112, 7.993, 11.492], [8.063, 6.842, 8.861], [11.152, 6.805, 6.553], [5.299, 12.662, 14.202], [10.653, 4.678, 14.462], [13.907, 8.858, 14.381], [14.485, 4.871, 5.628], [5.689, 10.059, 3.02], [6.966, 12.575, 10.549], [10.569, 11.689, 11.438]]}}, "structure_relaxed_by_dft": {"cubic_cell_side_angstrom": 15.022, "positions_angstrom": {"Si": [[0.584, 9.63, 12.599], [9.183, 5.919, 5.55], [2.065, 11.17, 13.573], [2.371, 0.499, 5.917], [5.726, 14.678, 11.118], [9.796, 3.549, 8.439], [11.614, 5.082, 8.472], [13.542, 4.205, 0.061], [8.705, 1.828, 4.109], [4.309, 10.606, 13.199], [6.993, 1.041, 12.517], [6.24, 7.504, 3.463], [1.072, 3.07, 5.6], [3.808, 1.168, 13.78], [13.745, 4.125, 8.126], [13.033, 10.939, 2.731], [2.053, 12.98, 12.044], [10.556, 13.028, 4.92], [9.187, 13.8, 10.391], [1.407, 9.811, 5.191], [10.81, 4.019, 1.908], [10.827, 1.563, 7.721], [4.946, 4.113, 11.629], [3.746, 9.997, 10.984], [7.892, 11.05, 2.702], [9.687, 14.529, 8.157], [9.731, 5.766, 3.202], [2.553, 11.812, 10.071], [10.975, 9.745, 2.626], [3.166, 3.528, 4.587], [0.105, 13.948, 12.836], [0.3, 0.746, 14.295], [9.427, 5.985, 11.079], [0.725, 10.993, 8.901], [2.248, 13.304, 6.673], [8.758, 14.511, 4.439], [13.6, 12.825, 14.262], [4.09, 6.545, 3.837], [3.977, 14.179, 12.618], [8.912, 3.738, 10.609], [14.196, 11.007, 0.625], [6.794, 2.832, 11.062], [9.172, 0.312, 12.2], [11.778, 13.183, 12.8], [6.107, 7.36, 10.338], [6.318, 7.292, 12.726]], "Te": [[4.403, 1.285, 4.58], [9.311, 10.167, 0.782], [4.07, 12.928, 8.391], [13.916, 9.727, 4.786], [5.662, 8.963, 14.524], [6.094, 1.53, 14.825], [13.213, 14.869, 11.444], [9.565, 10.623, 4.652], [10.611, 2.361, 11.903], [14.945, 13.002, 7.592], [7.601, 14.327, 6.716], [7.989, 4.09, 6.791], [11.124, 1.685, 5.202], [2.267, 1.172, 0.761], [11.712, 7.384, 2.941], [2.655, 11.914, 4.616], [7.427, 7.777, 5.646], [0.69, 4.96, 14.132], [2.959, 2.586, 11.832], [1.34, 8.894, 7.561], [0.279, 0.902, 4.532], [13.296, 3.52, 2.439], [14.353, 2.785, 12.962], [1.593, 11.691, 0.957], [2.022, 8.006, 3.497], [4.436, 5.589, 9.667], [4.977, 5.43, 13.738], [12.48, 13.333, 3.33], [5.93, 1.35, 9.207], [9.616, 1.864, 1.618], [3.333, 4.648, 2.311], [13.362, 14.978, 0.626], [7.246, 13.455, 2.632], [9.844, 14.004, 14.192], [11.938, 6.068, 10.802], [4.285, 5.303, 6.007], [11.221, 12.68, 7.349], [2.012, 2.205, 7.803], [8.776, 7.095, 13.25], [13.305, 1.609, 8.306], [5.265, 9.387, 9.114], [7.548, 5.962, 1.921], [0.384, 4.863, 9.746], [14.071, 10.538, 10.774], [2.189, 8.005, 11.493], [8.393, 7.449, 9.317], [11.206, 6.89, 6.749], [5.359, 12.701, 14.141], [11.276, 5.107, 14.644], [14.011, 8.785, 14.403], [14.442, 4.928, 5.778], [5.659, 9.939, 2.996], [7.001, 12.574, 10.529], [10.736, 11.835, 10.917]]}}, "run_times": ["melt and quench on a learned NEP in LAMMPS, and an anneal on PET-MAD-S 1.6, 6 runs (100 atoms): 651 to 715 s each on 4 vCPUs (Intel Xeon).", "r²SCAN+rVV10 relaxation in VASP, 6 runs (100 atoms): 389 to 1,992 s each on 16 vCPUs (AMD EPYC, Intel Xeon).", "r²SCAN response to a field in VASP, 4 runs (100 atoms): 1,094 to 2,635 s each on 16 vCPUs (AMD EPYC, Intel Xeon).", "r²SCAN+rVV10 force constants in VASP, 4 runs (100 atoms): 383 to 537 s each on 16 vCPUs (AMD EPYC, Intel Xeon).", "r²SCAN+rVV10 elastic constants in VASP, 6 runs (100 atoms): 752 to 1,426 s each on 16 vCPUs (AMD EPYC, Intel Xeon).", "HSE06 levels in VASP, 4 runs (100 atoms): 165 to 295 s each on 16 vCPUs (AMD EPYC, Intel Xeon).", "r²SCAN optical spectrum in VASP, 4 runs (100 atoms): 347 to 749 s each on 16 vCPUs (AMD EPYC, Intel Xeon)."]}